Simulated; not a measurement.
{"material": "amorphous SiO₂/largely crystalline HfO₂ with an oxide layer of 50% Gd and 50% Sm", "family": "dipole layers between amorphous silica and largely crystalline hafnia", "design": {"dopant": "Sm", "codopant": "Gd", "share": 50}, "added_cations_1e14_per_cm2": {"Gd": 3.63, "Sm": 3.63}, "method": "Learned potentials made this structure. NEP89 quenched the two films, and PET-MAD relaxed them, and then, with every mass set to 25 u, melted the middle of the stack at 5000 K, held it at 3200 K for 4.5 ps, cooled it to 1400 K in 9 ps and then to 100 K, and relaxed it. r²SCAN in VASP at 420 eV (PAW, Γ point, dipole correction) then relaxed it for up to 12 steps, towards 0.12 eV/Å. Atoms tagged 0 stayed where the potentials put them, and those tagged 2 moved as one body. A threshold shift is the vacuum step of a blank, which is the same stack with a layer of HfO₂, less this stack's. The learned potential is poor for open 4f shells, so it melted Y in place of Gd, and only the DFT relaxation tells the two apart. There Gd is trivalent, with its 4f electrons held in the core, so their levels are left out of the gap. The learned potential is poor for open 4f shells, so it melted Y in place of Sm, and only the DFT relaxation tells the two apart. There Sm is trivalent, with its 4f electrons held in the core, so their levels are left out of the gap. Our DFT code has no PAW file of Eu, Gd or Yb with 4f in the core, so VASP calculated these cells. The undoped ones are our DFT code's.", "check_against_measurements": "This method missed its check: for six elements, differences between mean shifts were 0.32 V off, where 0.25 was allowed and predicting no change gives 0.44. That supports a large change's direction, and not its size. The other quantities are unchecked. Measured with Gd alone, in other stacks: about −0.35 V from a cap of unknown dose, though +0.11 V without the gate's silicon overlayer (Caraveo-Frescas et al., Applied Physics Letters, 2012). No measured shift was compared for Sm.", "limits": "There is no silicon channel, gate metal or fixed charge, and the layer was put at the interface by hand. The potentials have no explicit long-range electrostatics. PET-MAD's energies favour large dipoles more than r²SCAN's do, so it probably exaggerates differences between layers. The slab's free faces can set its gap. The melt's height is fixed by an assumed volume for each oxide, which the added thickness mostly repeats.", "note": "This is one small glass. Its step scatters from glass to glass by 0.6 to 1.2 V, depending on the layer, so only the mean of many is a prediction. A state's shares are of its weight inside VASP's PAW spheres, and another division would give other shares.", "caution": "Some of these results are doubtful; see the notes after them.", "zero_of_the_shifts": "The blank only adds HfO₂ to HfO₂, which should shift nothing, yet its vacuum step lies 0.26 ± 0.05 V from that of the stack with no layer, for an unknown cause. So the zero of these shifts is unsure by about that much, and those from the blank were mostly more negative than the measured ones.", "threshold_shift_of_all_cells_V": {"mean": -0.564, "standard_error": 0.083, "cells": 127, "mean_from_the_stack_with_no_layer": -0.296}, "r2SCAN": {"vacuum_step_hafnia_less_silica_eV": -1.319, "slab_gap_eV": 2.749, "highest_filled_state_shares": {"O": 0.96, "Si": 0.01, "Hf": 0.0, "Sm": 0.03, "Gd": 0.0}, "lowest_empty_state_shares": {"O": 0.52, "Si": 0.48, "Hf": 0.0, "Sm": 0.0, "Gd": 0.0}, "threshold_shift_V": 0.148, "largest_force_left_eV_per_angstrom": 0.136, "dopants": {"Gd": {"effective_coordination_number": 5.82, "oxygen_bond_angstrom": 2.356, "share_of_its_oxygens_on_Si": 0.68, "share_of_its_oxygens_on_Hf": 0.37}, "Sm": {"effective_coordination_number": 5.3, "oxygen_bond_angstrom": 2.322, "share_of_its_oxygens_on_Si": 0.62, "share_of_its_oxygens_on_Hf": 0.38}}, "Si_O_Si_bridges": 38, "oxygens_on_one_Si": 19, "O_O_bonds": 0}, "structure_from_the_learned_potentials": {"cell_angstrom": [10.5, 10.5, 29.0], "elements": "O O O O O Si Si O O O O O O O Si O O Si O O O Si Si Si Si O O Si O O O Si O Si O O O O O O O Si O O O Si O Si O O Si Si O O Si O Si O O Si Si O O O Si O Si O O Si O Si Hf Hf Hf Hf Hf O O O O Hf O O Hf O Hf Hf Hf O O O O Hf O Hf O O O O O O O O O O O O O O O Hf Hf O Hf O Hf O O O Hf O Hf O O O O Hf O Hf O Hf Hf Hf O O O O O O O O O Hf Sm Gd Sm Sm O O O O Sm O O O Gd Gd O O O O O Gd", "tags": "11101111001111100001111010001011000001101101100001000001001011000110000121212121212221212211122211122221221121121221221211112211111121221221221111111111111111111111", "positions_angstrom": [[2.68, 9.157, 13.036], [2.184, 7.439, 10.167], [2.223, 4.784, 9.909], [6.349, 4.383, 5.626], [7.07, 9.08, 9.002], [5.967, 7.742, 15.648], [2.637, 6.047, 10.855], [2.707, 10.147, 16.313], [3.03, 7.819, 5.979], [0.044, 4.913, 8.357], [8.579, 0.693, 9.755], [7.502, 9.704, 11.664], [7.614, 2.195, 11.758], [4.231, 6.082, 11.002], [3.027, 10.336, 11.984], [4.617, 9.996, 6.147], [5.6, 1.878, 5.633], [1.66, 4.864, 8.413], [2.139, 3.711, 7.381], [3.968, 8.35, 18.294], [6.245, 7.325, 12.216], [0.981, 4.97, 13.279], [2.507, 8.771, 9.35], [7.954, 4.515, 5.891], [5.866, 6.265, 11.03], [3.749, 8.804, 8.328], [10.024, 2.492, 7.312], [2.183, 3.877, 5.76], [6.448, 4.897, 11.716], [4.959, 3.397, 7.706], [2.091, 1.147, 12.184], [2.111, 2.272, 13.338], [3.728, 3.622, 5.33], [8.817, 10.15, 6.027], [9.662, 0.844, 5.295], [1.021, 2.878, 5.165], [1.15, 9.013, 8.325], [1.764, 5.933, 12.212], [6.365, 6.668, 9.45], [2.187, 6.271, 7.818], [1.122, 3.433, 12.794], [7.052, 2.437, 15.114], [5.723, 0.973, 8.105], [9.489, 8.918, 10.058], [2.669, 9.947, 10.413], [6.803, 7.678, 8.178], [1.872, 5.429, 5.352], [10.202, 9.527, 8.809], [5.679, 7.827, 7.009], [4.582, 0.26, 12.232], [5.149, 3.364, 6.078], [10.038, 2.383, 5.685], [9.385, 9.998, 7.528], [8.171, 4.303, 7.506], [5.798, 0.552, 6.523], [4.678, 2.432, 10.253], [9.48, 3.697, 8.254], [8.848, 3.365, 5.145], [1.628, 1.6, 14.736], [4.233, 8.568, 6.814], [7.972, 9.729, 10.19], [7.016, 2.801, 9.25], [7.244, 10.468, 6.144], [8.555, 5.945, 5.374], [9.135, 7.288, 6.094], [9.386, 3.151, 9.775], [5.491, 2.404, 8.898], [8.223, 7.359, 7.452], [0.26, 7.228, 6.271], [1.817, 6.752, 6.307], [8.934, 8.699, 5.292], [8.127, 2.227, 10.267], [0.979, 1.352, 23.419], [5.268, 4.887, 19.678], [3.573, 3.102, 22.334], [10.255, 8.238, 19.686], [8.822, 6.602, 22.311], [3.867, 3.129, 20.143], [2.457, 4.85, 22.039], [6.38, 6.732, 19.699], [7.702, 4.853, 22.026], [2.613, 3.117, 18.507], [4.944, 3.106, 23.808], [7.386, 10.096, 23.844], [6.238, 1.35, 23.43], [1.051, 6.551, 19.896], [3.574, 6.604, 22.331], [7.772, 3.163, 18.204], [8.82, 10.102, 22.31], [2.131, 3.099, 23.855], [1.868, 5.114, 14.657], [9.308, 10.177, 15.516], [3.875, 6.568, 20.217], [6.239, 4.852, 23.428], [10.188, 3.101, 23.786], [0.983, 4.849, 23.421], [2.685, 6.726, 16.526], [1.428, 1.184, 18.428], [8.501, 6.244, 16.109], [4.984, 1.358, 21.849], [4.984, 8.352, 21.847], [7.387, 6.602, 23.842], [2.129, 6.602, 23.848], [9.573, 10.123, 20.121], [7.703, 8.351, 22.023], [10.231, 1.355, 21.829], [8.668, 2.552, 15.151], [9.018, 3.123, 20.16], [10.231, 8.356, 21.831], [6.598, 7.866, 17.152], [6.585, 4.861, 18.073], [6.24, 8.349, 23.426], [7.829, 6.459, 18.164], [7.387, 3.103, 23.844], [0.983, 8.353, 23.419], [1.334, 4.821, 18.025], [3.572, 10.105, 22.331], [4.943, 10.105, 23.803], [6.332, 10.106, 19.611], [2.128, 10.102, 23.852], [2.776, 10.098, 18.288], [9.009, 6.547, 20.08], [5.234, 1.236, 19.782], [9.184, 8.097, 17.975], [10.19, 6.603, 23.785], [4.943, 6.603, 23.807], [3.104, 3.07, 16.553], [5.293, 8.416, 19.766], [1.402, 8.653, 18.615], [2.611, 6.698, 18.551], [6.457, 3.751, 14.304], [10.463, 4.824, 19.689], [8.82, 3.102, 22.311], [10.291, 1.506, 19.672], [2.455, 1.354, 22.036], [10.231, 4.85, 21.833], [6.376, 2.908, 19.644], [2.458, 8.355, 22.038], [4.981, 4.856, 21.848], [9.174, 4.764, 18.085], [10.187, 10.108, 23.785], [7.702, 1.351, 22.033], [5.571, 6.223, 15.197], [8.965, 8.354, 15.946], [2.439, 8.419, 15.034], [7.324, 5.691, 13.712], [0.126, 5.615, 16.014], [5.549, 2.647, 12.25], [3.881, 4.956, 18.229], [9.978, 5.36, 13.763], [9.288, 1.791, 17.951], [0.277, 7.72, 15.476], [10.269, 1.408, 15.93], [4.828, 8.767, 15.126], [3.657, 2.757, 13.701], [1.085, 3.144, 19.944], [3.791, 4.963, 15.769], [6.08, 9.473, 13.164], [6.6, 2.447, 16.713], [7.296, 8.116, 14.665], [3.75, 10.146, 20.219], [4.101, 1.262, 18.124], [6.157, 1.202, 14.443], [3.944, 1.36, 15.574]]}, "structure_after_r2SCAN": {"cell_angstrom": [10.5, 10.5, 29.0], "elements": "O O O O O Si Si O O O O O O O Si O O Si O O O Si Si Si Si O O Si O O O Si O Si O O O O O O O Si O O O Si O Si O O Si Si O O Si O Si O O Si Si O O O Si O Si O O Si O Si Hf Hf Hf Hf Hf O O O O Hf O O Hf O Hf Hf Hf O O O O Hf O Hf O O O O O O O O O O O O O O O Hf Hf O Hf O Hf O O O Hf O Hf O O O O Hf O Hf O Hf Hf Hf O O O O O O O O O Hf Sm Gd Sm Sm O O O O Sm O O O Gd Gd O O O O O Gd", "tags": "11101111001111100001111010001011000001101101100001000001001011000110000121212121212221212211122211122221221121121221221211112211111121221221221111111111111111111111", "positions_angstrom": [[2.68, 9.396, 12.83], [2.164, 7.503, 10.171], [2.185, 4.814, 9.921], [6.349, 4.383, 5.626], [7.073, 9.064, 9.027], [5.607, 7.911, 15.588], [2.563, 6.096, 10.848], [2.236, 10.109, 16.01], [3.03, 7.819, 5.979], [0.044, 4.913, 8.357], [8.446, 0.753, 9.738], [7.56, 9.72, 11.693], [7.662, 2.242, 11.866], [4.152, 6.099, 11.029], [3.024, 10.541, 11.744], [4.617, 9.996, 6.147], [5.6, 1.878, 5.633], [1.66, 4.864, 8.413], [2.139, 3.711, 7.381], [3.652, 8.24, 17.905], [6.127, 7.418, 12.134], [0.671, 4.966, 13.024], [2.491, 8.797, 9.306], [7.954, 4.515, 5.891], [5.788, 6.322, 10.978], [3.749, 8.804, 8.328], [10.024, 2.492, 7.312], [2.183, 3.877, 5.76], [6.394, 4.966, 11.644], [4.959, 3.397, 7.706], [2.112, 1.365, 11.83], [1.936, 2.426, 13.019], [3.728, 3.622, 5.33], [8.817, 10.15, 6.027], [9.662, 0.844, 5.295], [1.021, 2.878, 5.165], [1.15, 9.013, 8.325], [1.62, 6.025, 12.174], [6.294, 6.67, 9.409], [2.187, 6.271, 7.818], [0.855, 3.484, 12.4], [6.697, 2.568, 15.014], [5.723, 0.973, 8.105], [9.491, 8.99, 10.081], [2.64, 10.06, 10.24], [6.803, 7.678, 8.178], [1.872, 5.429, 5.352], [10.202, 9.527, 8.809], [5.679, 7.827, 7.009], [4.578, 0.424, 11.992], [5.149, 3.364, 6.078], [10.038, 2.383, 5.685], [9.385, 9.998, 7.528], [8.171, 4.303, 7.506], [5.798, 0.552, 6.523], [4.373, 2.411, 10.109], [9.48, 3.697, 8.254], [8.848, 3.365, 5.145], [1.433, 1.607, 14.318], [4.233, 8.568, 6.814], [7.96, 9.764, 10.197], [6.816, 2.831, 9.488], [7.244, 10.468, 6.144], [8.555, 5.945, 5.374], [9.135, 7.288, 6.094], [9.291, 3.18, 9.765], [5.375, 2.377, 8.895], [8.223, 7.359, 7.452], [0.26, 7.228, 6.271], [1.817, 6.752, 6.307], [8.934, 8.699, 5.292], [8.071, 2.259, 10.34], [0.745, 1.254, 23.029], [5.023, 4.769, 19.31], [3.34, 3.004, 21.944], [10.012, 8.151, 19.348], [8.588, 6.504, 21.921], [3.624, 3.008, 19.779], [2.224, 4.753, 21.648], [6.123, 6.595, 19.428], [7.468, 4.755, 21.636], [2.337, 3.018, 18.198], [4.711, 3.008, 23.417], [7.153, 9.998, 23.454], [6.005, 1.252, 23.04], [0.783, 6.449, 19.51], [3.341, 6.506, 21.941], [7.55, 3.093, 17.871], [8.586, 10.004, 21.92], [1.897, 3.002, 23.465], [1.489, 4.864, 14.438], [8.937, 10.238, 15.224], [3.628, 6.476, 19.841], [6.005, 4.754, 23.037], [9.955, 3.004, 23.396], [0.75, 4.751, 23.031], [2.26, 6.564, 16.207], [1.187, 1.09, 18.159], [8.147, 6.308, 15.829], [4.75, 1.26, 21.459], [4.75, 8.254, 21.457], [7.154, 6.504, 23.452], [1.896, 6.504, 23.458], [9.315, 10.028, 19.764], [7.47, 8.253, 21.633], [9.997, 1.257, 21.439], [8.302, 2.852, 15.188], [8.758, 3.046, 19.789], [9.998, 8.258, 21.441], [6.2, 7.869, 17.123], [6.37, 4.786, 17.748], [6.007, 8.251, 23.036], [7.554, 6.402, 17.905], [7.153, 3.005, 23.454], [0.749, 8.255, 23.028], [1.087, 4.663, 17.751], [3.338, 10.007, 21.94], [4.709, 10.007, 23.412], [6.075, 10.0, 19.252], [1.895, 10.005, 23.461], [2.491, 9.995, 17.966], [8.758, 6.469, 19.736], [4.999, 1.127, 19.391], [8.939, 8.015, 17.658], [9.956, 6.505, 23.395], [4.709, 6.506, 23.417], [2.802, 2.918, 16.272], [5.052, 8.298, 19.323], [1.127, 8.573, 18.301], [2.357, 6.578, 18.204], [6.012, 3.929, 14.36], [10.212, 4.715, 19.35], [8.586, 3.005, 21.921], [10.042, 1.406, 19.326], [2.222, 1.256, 21.646], [9.998, 4.752, 21.443], [6.125, 2.812, 19.291], [2.224, 8.258, 21.648], [4.748, 4.759, 21.458], [8.932, 4.726, 17.744], [9.953, 10.01, 23.394], [7.469, 1.253, 21.642], [5.096, 6.47, 15.036], [8.742, 8.397, 15.689], [2.194, 8.347, 14.7], [7.124, 5.815, 13.703], [-0.126, 5.584, 15.826], [5.44, 2.776, 12.054], [3.637, 4.85, 17.871], [9.672, 5.405, 13.442], [9.036, 1.696, 17.641], [-0.025, 7.755, 15.1], [10.04, 1.466, 15.564], [4.608, 9.098, 15.111], [3.42, 3.01, 13.492], [0.815, 3.04, 19.638], [3.572, 4.761, 15.338], [5.983, 9.623, 13.064], [6.206, 2.312, 16.564], [6.97, 8.215, 14.629], [3.514, 10.036, 19.845], [3.855, 1.081, 17.746], [5.974, 1.345, 14.171], [3.693, 1.183, 15.301]]}, "notes_on_the_results": {"known_limit": "Where our DFT code holds a lanthanide's 4f shell in the core, it uses pslibrary's PAW files with an added f projector. That projector was set by agreement with VASP, so a repeat in VASP isn't wholly independent. "}, "run_times": ["melt and quench of 2 cells with the learned potential PET-MAD, 64 runs (164 atoms): 3,923 to 6,856 s each on 4 vCPUs (AMD EPYC).", "r²SCAN relaxation in VASP, 127 runs (164 atoms): 1,276 to 7,498 s each on 16 vCPUs (AMD EPYC, Intel Xeon).", "HSE06 single point in VASP, 4 runs (164 atoms): 1,474 to 2,266 s each on 16 vCPUs (AMD EPYC)."]}